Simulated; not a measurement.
{"what": "Decomposition of C2H2 in the gas", "formula": "C2H2", "about": "The first step by which one uncharged molecule falls into two, in the gas, which competes with atomic layer deposition. Routes of several steps, chains of radicals, reactions between molecules and those on surfaces weren't searched, and any of them can be far faster. The molecule is a precursor, a co-reactant or a possible by-product of a cycle that deposits a conductor, and may never have been made. Formulas show which atoms are joined, and no multiple bonds.", "method": {"program": "The DFT code, in Gaussian basis sets, with all electrons and scalar relativity (X2C), but for the values that are marked as in plane waves.", "search": "The learned potential OrbMol-v2 searched each species' shapes, conformers and spins. It also ranked the breaking of every bond outside a ring, and the usual eliminations, in which an atom or group moves through a ring of up to six to another that then leaves. It sought the saddles of up to six with low products. DFT followed the loss of each ligand from a metal, and what the potential found likeliest of the rest. Retro-ene steps, those that break two bonds of a ring, and most within one alkyl group weren't searched.", "structures": "The lowest few forms of each low spin, and the saddles, were relaxed in PBE0-D3(BJ), which also gave the harmonic vibrations. That used x2c-TZVPPall on C and H, and the energies' basis on other atoms.", "energies": "Single points on those structures, each with a search for lower electronic states, in x2c-TZVPPall (quadruple zeta from K on) with added diffuse functions, and with no counterpoise correction. Open shells are unrestricted, and so is a singlet where that lowers it. Each species has the spin that is lowest in ωB97M-V, which is the main method, and a saddle has the molecule's. ωB97M(2) is a double hybrid, which can fail badly for a partly filled d shell.", "CCSD(T)": "On restricted Hartree–Fock orbitals, in x2c-TZVPPall, plus MP2's change on going to x2c-QZVPPall with added diffuse functions. Hf to Hg instead have cc-pwCVTZ-PP and cc-pwCVQZ-PP, with core potentials. The valence is correlated, with any shells just under it. It isn't extrapolated to a complete basis.", "plane_waves": "Four functionals that are used on metals' surfaces are shown for comparison, and enter no rate. They are PAW single points on the same structures and spins, with 10 Å or more between periodic images, and cutoffs centred on 510 or 570 eV. RPBE has no dispersion, and optB88-vdW is close kin to rev-vdW-DF2, so their agreement shows little.", "thermal_terms": "An ideal gas of rigid rotors with unscaled harmonic vibrations, in one conformer. The entropy of modes under about 100 cm⁻¹ is damped by Grimme's formula. All the methods share these terms, and the spin–orbit shift.", "charges_and_bond_orders": "Intrinsic charges come from the DFT code's own form of intrinsic atomic orbitals, and bond orders are Wiberg–Mayer indices in similar orbitals.", "rates": "A channel with a saddle has transition-state theory's rate, with no tunnelling. One without is a rough ceiling, as no path was calculated: the equilibrium constant, times the rate at which its products would rejoin at every collision of hard spheres 5 Å across. That ceiling and kT/h cap every channel. A barrier to rejoining, a change of spin or the need to line up can make the real rate lower by powers of ten. Each is then slowed to 100 Pa of N2 by Lindemann and Hinshelwood's formula, with strong collisions and harmonic states. They're forward rates alone, and an error of 10 kJ/mol changes one 8-fold at 300 °C. The shared entropies' error can be tenfold too, and isn't in the spread."}, "check_against_measurements": "On 36 measured main-group bond enthalpies (nearly all to H, halogens or alkyls, and none of them to Ga or In), ωB97M-V is off by a mean of 10 kJ/mol (3.1%), and passes the marks that were set beforehand. Against 5 measured rates of silanes' and aluminium alkyls' eliminations at high pressure, the rates were off by a mean factor of 18.1 in ωB97M-V, 19.8 in PBE0-D3(BJ) and 86.0 in r²SCAN-D4. As free-energy barriers, in ωB97M-V, 8 differences between them of over 0.2 eV (0.68 on average) were 29% off, and 100% had the right sign. So ωB97M-V missed our pass mark (tenfold, with differences under 50% off and 85% right in sign). No transition metal's rate was checked, nor the slowing at low pressure.", "searched": {"starts_of_the_molecule": 24, "channels_ranked_by_the_learned_potential": 3, "saddles_sought": 0, "saddles_that_it_found": 0}, "doubts": ["A molecule with a ring or a multiple bond often falls apart fastest by a shift of hydrogen, a retro-ene step or its ring's opening, which the total lacks."], "channels": [{"reaction": "C2H2 → CHC + H", "how": "a covalent bond breaks", "products_less_the_molecule": {"enthalpy_at_298_K_kJ_per_mol": {"ωB97M-V": 570.3, "PBE0-D3(BJ)": 551.6, "r²SCAN-D4": 544.4, "ωB97M(2)": 565.8, "CCSD(T)": 555.3}, "agreement": "They agree on its sign, and span 26 kJ/mol, or 5% of ωB97M-V's.", "the_same_in_plane_waves": {"rev-vdW-DF2": 561.7, "r²SCAN+rVV10": 544.0, "optB88-vdW": 557.5, "RPBE": 539.6}, "PBE0-D3(BJ)_entropy_at_298_K_and_1_bar_J_per_mol_K": 125}, "ceiling_on_the_forward_rate_at_300_°C": {"log10_per_s_in_100_Pa_of_N2": {"ωB97M-V": -38.5, "PBE0-D3(BJ)": -36.9, "r²SCAN-D4": -36.2, "ωB97M(2)": -38.1, "CCSD(T)": -37.2}, "in_ωB97M-V": {"at_high_pressure": {"log10_per_s": -34.8, "Arrhenius_energy_kJ_per_mol": 572, "log10_of_the_prefactor_per_s": 17.3}, "log10_of_the_share_of_10_Pa_of_this_reactant_that_this_step_alone_would_split_at_equilibrium": -20.7}}}], "these_channels_together": {"conditions": "10 Pa of the vapour in 100 Pa of N2. In ωB97M-V at 300 °C the fastest is C2H2 → CHC + H, which has only a ceiling. It's for single molecules, with no oligomer counted.", "fastest_of_them_at_300_°C": "the same in every method", "log10_of_the_ceiling_on_the_forward_rate_per_s": {"100 °C": {"ωB97M-V": -65.9, "PBE0-D3(BJ)": -63.4, "r²SCAN-D4": -62.4, "ωB97M(2)": -65.3, "CCSD(T)": -63.9}, "200 °C": {"ωB97M-V": -49.3, "PBE0-D3(BJ)": -47.3, "r²SCAN-D4": -46.5, "ωB97M(2)": -48.8, "CCSD(T)": -47.7}, "300 °C": {"ωB97M-V": -38.5, "PBE0-D3(BJ)": -36.9, "r²SCAN-D4": -36.2, "ωB97M(2)": -38.1, "CCSD(T)": -37.2}, "400 °C": {"ωB97M-V": -30.9, "PBE0-D3(BJ)": -29.5, "r²SCAN-D4": -29.0, "ωB97M(2)": -30.6, "CCSD(T)": -29.8}}, "spread_across_methods_in_powers_of_ten": {"100 °C": 3.5, "200 °C": 2.8, "300 °C": 2.3, "400 °C": 1.9}, "°C_at_which_the_ceiling_on_the_forward_rate_reaches_0.01_per_s": {"ωB97M-V": "over 800", "PBE0-D3(BJ)": "over 800", "r²SCAN-D4": "over 800", "ωB97M(2)": "over 800", "CCSD(T)": "over 800"}, "°C_at_which_C2H2 → CHC + H_alone_would_split_1%_of_10_Pa_of_its_reactant_at_equilibrium": {"ωB97M-V": "over 800", "PBE0-D3(BJ)": "over 800", "r²SCAN-D4": "over 800", "ωB97M(2)": "over 800", "CCSD(T)": "over 800"}}, "species": [{"species": "C2H2", "spin_in_ωB97M-V": "singlet", "in_PBE0-D3(BJ)": {"bond_lengths_Å": {"C–H": [1.06], "C–C": [1.2]}, "dipole_moment_D": 0.0, "highest_filled_level_eV": -8.45, "orbital_gap_eV": 8.52, "zero_point_energy_kJ_per_mol": 71.4, "entropy_at_298_K_J_per_mol_K": 200, "atoms_Å": "C 0.000 0.000 0.000; H 0.705 0.551 0.575; C -0.793 -0.620 -0.647; H -1.498 -1.171 -1.223"}}, {"species": "CHC", "spin_in_ωB97M-V": "doublet", "in_PBE0-D3(BJ)": {"bond_lengths_Å": {"C–C": [1.2], "C–H": [1.06]}, "atoms_Å": "C 0.000 0.000 0.000; C 0.025 -1.120 -0.431; H 0.048 -2.114 -0.813"}}, {"species": "H", "spin_in_ωB97M-V": "doublet"}], "relaxed_again_in_plane_waves": {"method": "From the same search, relaxed in rev-vdW-DF2 with the spin held, and with vibrations by finite differences. Its entropy is harmonic, at 1 bar, with softer modes raised to 50 cm⁻¹.", "species": [{"species": "C2H2", "in_rev-vdW-DF2": {"spin": "singlet", "entropy_at_298_K_J_per_mol_K": 201, "wavenumbers_cm⁻¹_(imaginary_as_negative)": "603 604 728 728 2006 3333 3428"}}]}, "run_times": ["search over shapes, conformers and spins, with the learned potential OrbMol-v2, 2 runs (3 to 4 atoms): 9 to 12 s each on 4 vCPUs (AMD EPYC, Intel Xeon).", "rev-vdW-DF2 relaxations and vibrations in plane waves, in the DFT code (4 atoms): 182 s on 8 vCPUs (AMD EPYC).", "single points in four functionals in plane waves, in the DFT code, 4 runs (1 to 4 atoms): 71 to 120 s each on 8 vCPUs (AMD EPYC).", "PBE0-D3(BJ) relaxations and vibrations, in the DFT code, 3 runs (1 to 4 atoms): 3 to 26 s each on 4 vCPUs (AMD EPYC).", "single points in four functionals, with PBE0's charges and bond orders, in the DFT code, 3 runs (1 to 4 atoms): 4 to 13 s each on 4 vCPUs (AMD EPYC).", "survey of the ways to fall apart, with the learned potential OrbMol-v2 (4 atoms): 32 s on 4 vCPUs (Intel Xeon).", "CCSD(T) in a triple-zeta basis, and MP2 in a quadruple-zeta one, in the DFT code, 3 runs (1 to 4 atoms): 2 to 7 s each on 4 vCPUs (AMD EPYC)."]}